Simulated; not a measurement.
{"formula": "Mn2IrO6", "space_group": "Pnnm", "property": "a calculation that gave no result", "of": {"calculation": "magnetocrystalline anisotropy", "settings": {"functional": "r2SCAN", "self-consistent": false}}, "method": {"name": "magnetocrystalline anisotropy, for the crystal as relaxed in r²SCAN+U (U = 1.7 eV on Mn)", "program": "dft"}, "notes": ["The remaining notes are on the crystal's structure and ground state.", "The magnetic orders were compared without spin–orbit coupling, which is strong on Ir, and can change which is lowest.", "r²SCAN+U can choose the wrong magnetic order, or give one to a crystal that really has none."], "caution": "The crystal's structure or ground state is in some doubt; see the notes after the results.", "structure": {"cell": {"a": 4.366, "b": 5.07, "c": 8.321}, "sites": [["Mn", "4e", 0, 0, 0.1806], ["Ir", "2c", 0, 0.5, 0], ["O", "4g", 0.2152, 0.1535, 0], ["O", "8h", 0.2367, 0.6783, 0.1674]], "relaxed_in": "r²SCAN+U (U = 1.7 eV on Mn)", "starting_structure": "a calculated one from the Alexandria database"}, "ground_state": {"method": "r²SCAN+U", "program": "dft", "energy_above_hull_meV_per_atom": 74, "magnetic_order": "ferrimagnetic"}, "notes_on_the_results": {"notes": ["The anisotropy is not settled, since the spins' response to spin–orbit coupling comes out unstable. An unstable response may be the method's fault, or the calculated collinear order may be no minimum.", "The remaining notes are on the crystal's structure and ground state.", "The gap depends on the magnetic order: on the k-points of the final runs in r²SCAN+U, an order with opposed spins at +10.8 meV per Mn or Ir atom has a gap of about 0.5 eV, where the given order has none.", "The crystal comes out as a metal with its U, which suits insulators: a U favours moments, and an order of charges or orbitals that would open a gap can be missed.", "Spin–orbit coupling takes the ground state's density of states at the Fermi level from 0.04 to 0.16 per eV per atom."]}, "run_times": {"this_calculation": ["r²SCAN single point with force-theorem magnetic anisotropy, stopped by an error, 3 runs (18 atoms, 216 k-points, spin-polarised): 54 s to 1.9 min each on 16 vCPUs, summing to 4.2 min."]}}